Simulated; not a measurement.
{"formula": "FrTl3Cl4", "space_group": "Cmmm", "property": "refractive index and optical absorption", "method": {"name": "r²SCAN+rVV10 by independent particles, moved to HSE06's gap, without excitons, local fields, phonons or spin–orbit coupling", "program": "dft", "known_error": "In our tests on 54 crystals with direct gaps over 1.2 eV, it missed the refractive index measured below the gap by 3% on average, while Abbe numbers were about a quarter too high, and absorption near the edge was often only half the measured."}, "notes": ["If p, d or f levels of Tl form a band edge, spin–orbit coupling mixes them, which can shrink the spread between polarisations.", "The onsets share the error of HSE06's gap. In our tests on ten halides of Tl or Pb, HSE06 without spin–orbit coupling missed the measured gap by 0.3 eV on average, either way.", "In our tests on five halides of Tl or Pb, HSE06's gap with the coupling was 0.4 to 1.0 eV narrower than the measured one.", "Coordinates of k are in the reciprocal axes of the conventional cell.", "The remaining notes are on the crystal's structure and ground state.", "Nearly all the compounds of Fr from which the hull is built are copies of like elements' compounds, so a missing competing phase is likelier than usual.", "Without spin–orbit coupling, the gap in r²SCAN+rVV10 of a halide of Tl or Pb is typically about 10% too narrow.", "With spin–orbit coupling a gap in r²SCAN+rVV10 is usually too narrow, so it needn't be nearer the real one than the gap without."], "caution": "Some of these results are doubtful; see the notes after them.", "structure": {"cell": {"a": 9.257, "b": 13.084, "c": 4.625}, "sites": [["Fr", "2a", 0, 0, 0], ["Tl", "2b", 0.5, 0, 0], ["Tl", "4f", 0.25, 0.25, 0.5], ["Cl", "4h", 0.2694, 0, 0.5], ["Cl", "4i", 0, 0.259, 0]], "relaxed_in": "r²SCAN+rVV10", "starting_structure": "a guess, made by putting other elements into another crystal's structure, with its cell estimated from like compounds, by learned potentials and a fit to DFT's volumes"}, "values": {"refractive_index_at_long_wavelengths": 1.94, "electronic_permittivity": 3.76, "refractive_index_at_589_nm": 2.0, "refractive_index_at_589_nm_by_polarisation": {"along a": 2.0, "along b": 2.01, "along c": 2.01}, "birefringence_at_long_wavelengths": 0.005, "birefringence_at_589_nm": 0.005, "abbe_number": 20, "onset_of_direct_absorption_at_1_per_μm_eV": 3.79, "onset_above_band_gap_eV": 0.08, "onset_of_direct_absorption_at_10_per_μm_eV": 4.42, "direct_absorption_at_589_nm_per_μm": 0, "efficiency_of_an_ideal_solar_cell_0.5_μm_thick_by_direct_absorption_percent": 0.3}, "ground_state": {"method": "r²SCAN+rVV10", "program": "dft", "energy_above_hull_meV_per_atom": 60, "magnetic_order": "none"}, "notes_on_the_results": {"notes": ["Every transition is moved up by 0.56 eV, which makes the least direct gap 3.74 eV, as in HSE06. The band gap in HSE06 is 3.72 eV, and without phonons nothing is absorbed between the two.", "The transition across r²SCAN+rVV10's least direct gap, at the zone-boundary point k = (0, 1, 0.5), is allowed: its Kane energy 2|p|²/m is 1.56 eV, as a mean over polarisations (0.00 along a, 0.00 along b and 4.7 along c).", "Some polarisation reaches 1 per μm at 3.77 eV, and at 4.18 eV all of them do, a spread of 0.42 eV. By axis, it is first reached at 3.78 eV along a, 4.18 eV along b and 3.77 eV along c.", "Up to 11 eV, the mean ε₂, smoothed by 0.1 eV, has a peak of 6.3 at 6.0 eV.", "Spin–orbit coupling, which is left out, narrows the least direct gap by 0.31 eV, and may move the onsets by as much."]}, "run_times": {"this_property": ["HSE06 single point with band energies (8 atoms, 16 k-points, bands at 1 k-point): 11 s on 16 vCPUs (Intel Xeon).", "r²SCAN+rVV10 single point with independent-particle optics, 2 runs (8 atoms, 54 k-points): 27 s (1 k-point for the optics, 20 empty bands) and 60 s (49 empty bands, k·p interpolation between the k-points) on 4 vCPUs.", "Together these used 8.7 vCPU-minutes."]}}